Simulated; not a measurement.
{"property": "core-level binding energies and their shifts (XPS)", "surface": "amorphous HfO₂ with 6.7 OH per nm²", "species": "EtSH (ethanethiol), adsorbed whole. Its S is bonded to 1 Hf of the surface.", "structure_from": "r²SCAN+rVV10 in our DFT code relaxed it, after a search with a learned potential. It's the lowest structure found in which the adsorbate stays whole, and its reactions, which may lead lower, weren't searched for. In that functional it lies at -0.96 eV from the clean slab and the free adsorbate.", "series": ["Core levels after adsorption of H2S and the thiols, RSH, on amorphous HfO₂ with 6.7 OH per nm², changing the group R", "Core levels after adsorption of ethyl compounds, EtX, on amorphous HfO₂ with 6.7 OH per nm², changing the head group X", "Core levels after adsorption of EtSH on hydroxylated amorphous oxides, changing the oxide", "Core levels after adsorption of EtSH on hydroxylated HfO₂, changing its form and face", "Core levels after adsorption of EtSH on amorphous HfO₂, changing how the surface is ended"], "slab": "The slab was cut from a glass that the learned potential PET-MAD-S 1.6 quenched from the melt, and that r²SCAN+rVV10 relaxed to zero stress. Its lower part is held, and carries three split water molecules. That potential placed the water, and annealed the slab, and r²SCAN+rVV10 then chose among several forms. Here its cell has 63 O, 28 Hf, 20 H, 2 C and S in all, on 1.19 nm², which makes 0.84 of the added species per nm². This is one patch of 1.2 nm² of one glass, whose sites differ from each other and from other patches'.", "definition": "A binding energy is the energy that takes one electron out of that atom's core shell, with the other electrons relaxed and the nuclei held, as in the main line of an X-ray photoelectron spectrum (XPS). It counts from the clean face's vacuum level, with the substrate's own lines held where they are on the clean face, as spectra are aligned in practice. A measured spectrum counts from the sample's Fermi level, and so lies several eV lower, so it's the distances between the lines here, the substrate's included, that compare with one. A shift is this line less the other, so that a positive one is a higher binding energy. Its initial-state part is the change in the depth of the shell's Kohn–Sham level without a hole, and its final-state part is the rest, which is negative where the hole is better screened. Satellites, multiplets and vibrations are left out.", "method": "Plane-wave PAW DFT in VASP 6.6.1, in r²SCAN, HSE06 and PBEsol, all on that one structure, with a cutoff of 450 eV, real-space projectors, Gaussian smearing of 0.05 eV, the Γ point, and the Coulomb kernel cut off across the vacuum. The PAW files are O, Hf_sv_GW, H, C and S_GW. Each energy is the difference of two self-consistent total energies, with and without the hole (ΔSCF). The hole is spherical and has no spin, and the rest of the core is frozen. The runs have no spin. The electron leaves the slab. Our own classical correction turns the thin slab, with a hole in every cell, into a thick solid with one hole. It treats the hole as a charge in a layered dielectric (after Komsa and Pasquarello, Phys. Rev. Lett. 110, 095505, 2013), whose permittivity is the slab's own answer to a field in r²SCAN. With a hole the bands' fillings are held, with few or no empty bands, so VASP's warnings of too few bands and of their order are expected. The energy is minimised until a step gains under 3 meV, or for at most 16 steps (twice, if those still gain over 30), in PBEsol from the ground state's orbitals, and then in each other functional from the last one's. That aims at the state which grows out of the ground state, though where the hole pulls an empty level down, electrons can drift into it. Charges are Bader's, from critic2, and count the hole's own. They're only a rough guide to a shift, since a hole makes its atom's basin swell, and the border between two atoms of one element moves easily. So a species' gain of Bader electrons overstates what the hole draws from the slab, most of all where its atom is bonded to the surface. A bond here is a distance within about 0.4 Å of the sum of two covalent radii.", "scale": "The calculation gives only differences, so each functional is made to match one measured line of each element, which no shift depends on: S 2p3/2 at 170.2 eV in H2S gas (as given by Jolly, 1980); C 1s at 290.84 eV in CH4 gas (as given by Wang and Chong, 2025); Hf 4f7/2 at 14.2 eV from the Fermi level in hafnium (as given by the X-Ray Data Booklet), with HSE06 made to match r²SCAN on HfCl4 gas instead; O 1s at 539.9 eV in H2O gas (as given by Ozaki et al., 2016). ", "known_errors": "Our lab check was on OH, water and small molecules on oxides, half of them on TiO₂. r²SCAN missed 14 measured shifts between two lines of one element in one sample by 0.30 eV on average, or 11% of their mean size (HSE06 by 0.31 eV and PBEsol by 0.29 eV), and by 1.1 at most, and had the right sign in 14 of the 14 of 0.2 eV or more. It missed 4 distances between lines of unlike elements by 0.34 eV on average, or 0.16% (HSE06 by 0.26 eV and PBEsol by 0.53 eV), and by 0.5 at most. That met our own marks. It had no case like this one, with such a species on this sort of substrate, so these values' errors may be larger. A transition metal's own line in a compound is less sure: r²SCAN missed 6 measured shifts of Ti, Cr, Fe and Co between gases by 0.45 eV on average, or 18% (HSE06 by 0.30 eV). The scale of Hf is set in a metallic crystal, and carries over to other materials less well. On such scales r²SCAN's binding energies of gases were off from measurements by -0.1 to +0.1 eV for Sn, -1.2 to -0.3 eV for Ti, -1.1 to -0.3 eV for Cr, +0.3 to +0.4 eV for Fe and +0.2 to +0.9 eV for Co (at most 0.3%), and no other element was tested. A distance between such a line and another element's has that error too, and shifts between like compounds should be surer. On the molecules by which we chose the PAW files, r²SCAN's shifts differed on average from those of all-electron PySCF, whose whole core relaxes, by 0.29 eV for S (6%; 6 molecules; 0.05 eV in the final-state part alone), 0.05 eV for C (1%; 10 molecules; 0.03 eV in the final-state part alone), 0.04 eV for Hf (2%; 3 molecules; 0.25 eV in the final-state part alone) and 0.03 eV for O (2%; 8 molecules; 0.05 eV in the final-state part alone). In tests on a few insulators and semiconductors, a line moved by 0.03 eV on average and 0.16 at most with the holes twice as far apart, at the same coverage (21 holes, in PBEsol); by 0.03 eV on average and 0.10 at most with a thicker slab (9 holes, in PBEsol); by 0.01 eV on average and 0.08 at most with a finer k-mesh (15 holes, in PBEsol); by 0.03 eV on average and 0.13 at most with a cutoff of 600 eV and exact projectors (9 holes, in r²SCAN). Between our thin slabs of one compound, the distance of the substrate's own lines from each other varies by up to about 0.4 eV (0.7 in SrTiO₃). No shift of a surface species from a free molecule was checked against measurements, and such a one also has the error of the face's vacuum level. The lines are for this coverage, and include the field of the species in the other cells. In three PBEsol tests outside metals, a quarter of the coverage moved a line by 0.14 to 0.37 eV, or 14 to 27% of the species' change to the vacuum level. A line also depends on its structure: bonds 0.02 Å shorter moved one molecule's Hf 4f by 0.22 eV.", "substrate": {"about": "Its own lines are of a hole on one atom near the clean slab's middle, which is only 6 Å under its outermost atoms, moved by their initial-state shifts to the mean of that element's atoms there.", "binding_energy_eV": {"Hf 4f7/2": {"r²SCAN": 20.53, "HSE06": 20.5, "PBEsol": 20.19}, "O 1s": {"r²SCAN": 534.35, "HSE06": 534.35, "PBEsol": 534.51}}, "standard_deviation_of_those_atoms'_levels_in_r²SCAN_eV": {"Hf": 0.2, "O": 0.3}, "electronic_permittivity_in_the_slab's_middle_in_r²SCAN": 4.4, "change_of_the_vacuum_level_from_the_clean_face's_in_r²SCAN_eV": -0.1}, "lines": [{"line": "S 2p3/2", "atom": "S1", "which_is": "S in EtSH, bonded to H and C, and to Hf of the surface", "atoms_like_it_with_itself": 1, "bond_lengths_ang": {"H": [1.35], "C": [1.83], "surface Hf": [2.97]}, "height_over_the_clean_face's_outermost_heavy_atom_ang": -0.9, "binding_energy_eV": {"r²SCAN": 168.31, "HSE06": 168.37, "PBEsol": 168.25}, "shifts": [{"from": "free EtSH's S bonded to H and C", "eV": {"r²SCAN": -0.86, "HSE06": -0.82, "PBEsol": -0.97}, "initial-state_part_in_r²SCAN_eV": 0.69, "final-state_part_in_r²SCAN_eV": -1.55}], "in_r²SCAN": {"bader_charge_without_and_with_the_hole_e": [-0.09, -0.09], "species'_gain_of_bader_electrons_with_the_hole": 0.18, "correction_for_the_hole's_images_already_included_eV": 2.66}}, {"line": "C 1s", "atom": "C2", "which_is": "C in EtSH, bonded to 2 H, C and S", "atoms_like_it_with_itself": 1, "bond_lengths_ang": {"H": [1.09, 1.09], "C": [1.52], "S": [1.83]}, "height_over_the_clean_face's_outermost_heavy_atom_ang": -0.8, "binding_energy_eV": {"r²SCAN": 290.41, "HSE06": 290.47, "PBEsol": 290.33}, "shifts": [{"from": "free EtSH's C bonded to 2 H, C and S", "eV": {"r²SCAN": -1.13, "HSE06": -1.08, "PBEsol": -1.25}, "initial-state_part_in_r²SCAN_eV": 0.32, "final-state_part_in_r²SCAN_eV": -1.45}], "in_r²SCAN": {"bader_charge_without_and_with_the_hole_e": [-0.06, -1.08], "species'_gain_of_bader_electrons_with_the_hole": 0.15, "correction_for_the_hole's_images_already_included_eV": 2.69}}, {"line": "C 1s", "atom": "C3", "which_is": "C in EtSH, bonded to 3 H and C", "atoms_like_it_with_itself": 1, "bond_lengths_ang": {"H": [1.09, 1.09, 1.09], "C": [1.52]}, "height_over_the_clean_face's_outermost_heavy_atom_ang": -0.2, "binding_energy_eV": {"r²SCAN": 289.74, "HSE06": 289.76, "PBEsol": 289.66}, "shifts": [{"from": "free EtSH's C bonded to 3 H and C", "eV": {"r²SCAN": -1.17, "HSE06": -1.15, "PBEsol": -1.26}, "initial-state_part_in_r²SCAN_eV": 0.03, "final-state_part_in_r²SCAN_eV": -1.2}], "in_r²SCAN": {"bader_charge_without_and_with_the_hole_e": [-0.09, -1.12], "species'_gain_of_bader_electrons_with_the_hole": 0.1, "correction_for_the_hole's_images_already_included_eV": 2.8}}, {"line": "Hf 4f7/2", "atom": "Hf4", "which_is": "surface Hf bonded to 6 O, and to S of the species", "atoms_like_it_with_itself": 1, "bond_lengths_ang": {"O": [1.99, 2.06, 2.08, 2.11, 2.21, 2.26], "species S": [2.97]}, "height_over_the_clean_face's_outermost_heavy_atom_ang": -3.3, "binding_energy_eV": {"r²SCAN": 20.74, "HSE06": 20.73, "PBEsol": 20.38}, "shifts": [{"from": "the substrate's own line", "eV": {"r²SCAN": 0.21, "HSE06": 0.23, "PBEsol": 0.19}, "initial-state_part_in_r²SCAN_eV": 0.18, "final-state_part_in_r²SCAN_eV": 0.03}], "in_r²SCAN": {"bader_charge_without_and_with_the_hole_e": [2.6, 2.72], "correction_for_the_hole's_images_already_included_eV": 2.39}}], "agreement_of_the_functionals": {"shifts_whose_sign_they_agree_on": 4, "shifts_whose_sign_they_disagree_on": 0, "their_mean_span": "0.12 eV, or 14% of the shifts' mean size"}, "clean_face's_top_atoms'_binding_energies_in_r²SCAN_eV": ["Hf bonded to 6 O, 3.3 Å deep: 20.79", "Hf bonded to 7 O, 3.3 Å deep: 20.74"], "structure": {"about": "In Å, with z along the outward normal. The atoms with lines are numbered, and the rest of the species and the slab's nearest atoms follow.", "cell_ang": [[11.045, 0.0, 0.0], [-0.301, 10.819, 0.0], [0.0, 0.0, 24.0]], "atoms": ["S1 0.00 0.00 0.00", "C2 1.79 0.36 0.11", "C3 2.53 -0.80 0.74", "Hf4 -0.60 -1.75 -2.33", "H 3.59 -0.52 0.82", "H 2.16 -1.02 1.74", "H 2.45 -1.69 0.12", "H 1.90 1.28 0.68", "H 2.13 0.54 -0.91", "H -0.35 1.09 -0.72", "O -1.54 -2.25 -4.01", "O 0.32 -0.18 -3.31", "O 1.42 -2.20 -2.15", "O -2.11 -2.12 -0.91", "O -1.99 -0.03 -2.45", "O -0.28 -3.96 -2.69", "H -5.74 -2.06 -0.09", "O 2.44 1.25 -3.33", "H 4.19 2.29 0.08", "O -0.25 2.76 -2.70", "H -2.21 -3.06 -0.66", "O 4.07 -0.67 -2.47", "O 4.85 1.69 -0.29", "Hf 4.38 1.42 -2.39", "O 3.25 3.14 -1.72", "Hf 2.25 -0.84 -3.57", "H -2.98 0.90 0.89", "O -3.48 0.89 0.06", "O -5.14 -2.06 -0.85", "Hf -1.06 1.22 -3.94", "O 3.80 -4.11 -1.68", "Hf -0.85 -4.01 -4.78", "Hf -3.62 -0.60 -1.46", "O -2.65 3.39 -1.69"]}, "run_times": ["the ground state of a slab in VASP, in PBEsol and then r²SCAN and then HSE06, with its answer to a field (114 atoms): 1,731 s on 16 vCPUs (AMD EPYC).", "a core hole of a slab in VASP, in PBEsol and then r²SCAN and then HSE06, 4 runs (114 atoms): 1,184 to 1,833 s each on 16 vCPUs (AMD EPYC)."]}